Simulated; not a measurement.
{"formula": "Mn5SiB2", "space_group": "I4/mcm", "property": "plasma frequency and Fermi velocity", "method": {"name": "r²SCAN", "program": "The DFT code and BoltzTraP2 26.3.1", "known_error": "In our tests on 28 metals, its plasma frequencies missed the measured ones by 13% in the median and were mostly too high, most of all in the magnets Fe and FeSn, at 1.7 and 2.6 times the measured."}, "notes": ["BoltzTraP2 interpolated the bands from 301 irreducible k-points. The sums over the Fermi surface are at 300 K, without spin–orbit coupling. The plasma frequency is Drude's, unscreened. All electrons are taken to have one mean free path λ, which isn't calculated. Correlations that make electrons heavier are left out.", "These are the figures of the magnetic order that is given, and can change much with that order.", "The remaining notes are on the crystal's structure and ground state.", "r²SCAN can give a metal moments that are too large, or that the real one lacks, and can choose the wrong order."], "values": {"plasma_frequency_eV": 2.6, "rms_fermi_velocity_1e5_m_per_s": 2.2, "resistivity_times_mean_free_path_1e-16_ohm_m2": 17.9, "lowest_plasma_frequency_eV": 2.46, "highest_plasma_frequency_eV": 2.86, "resistivity_times_mean_free_path_along_best_axis_1e-16_ohm_m2": 15.2, "resistivity_times_mean_free_path_along_worst_axis_1e-16_ohm_m2": 19.7, "spin_polarisation_of_current_percent": -9}, "structure": {"cell": {"a": 5.584, "c": 10.397}, "sites": [["Mn", "4c", 0, 0, 0], ["Mn", "16l", 0.1698, 0.6698, 0.1364], ["Si", "4a", 0, 0, 0.25], ["B", "8h", 0.3816, 0.8816, 0]], "relaxed_in": "r²SCAN", "starting_structure": "a calculated one from the Materials Project"}, "ground_state": {"method": "r²SCAN", "program": "dft", "energy_above_hull_meV_per_atom": 28, "magnetic_order": "ferromagnetic"}, "notes_on_the_results": {"notes": ["The plasma frequency is 2.46 eV in the ab plane and 2.86 along c, with a root mean square of 2.60.", "The resistivity times λ is 19.7 × 10⁻¹⁶ Ω m² in the ab plane and 15.2 along c, with a harmonic mean of 17.9.", "The mean plasma frequency is 1.76 eV for the majority spin and 1.92 eV for the minority spin, which add in squares. In these sums the two spins have 0.40 and 0.14 states per eV and atom, with root-mean-square velocities of 1.73 and 3.15 × 10⁵ m/s. With one relaxation time, the current's spin polarisation is 9%, in favour of the minority spin."]}, "run_times": {"this_property": ["r²SCAN single point with band energies, 5 runs (16 atoms, 600 k-points, spin-polarised): from 34 s (bands at 50 k-points) to 85 s (bands at 320 k-points) on 16 vCPUs (AMD EPYC), summing to 4.6 min.", "BoltzTraP2, band interpolation and Boltzmann transport, 3 runs (16 atoms, 16 bands): from 6 s (50 irreducible k-points) to 8 s (301 irreducible k-points) on 4 vCPUs (AMD EPYC), summing to 21 s.", "Together these used 75 vCPU-minutes."]}}